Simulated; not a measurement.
{"material": "Hf0.5Zr0.5O2 with Sr on 3.12% of the cation sites and compensating vacancies on 1.56% of the O sites, as a (001) film at +1% biaxial strain", "wanted": "its permittivity, stiffness and piezoelectric constants", "series": ["Hf0.5Zr0.5O2 with 1 Sr on cation sites and 1 anion vacancy, in a cell of 32 formula units, as a (001) film: the strain changes", "Fluorite oxides with 1 Sr on cation sites and 1 anion vacancy, in a cell of 32 formula units, as a (001) film at +1% strain: the host changes", "Hf0.5Zr0.5O2 with 1 X on cation sites and 1 anion vacancy, in a cell of 32 formula units, as a (001) film at +1% strain: the element X changes"], "method": "Plane-wave PAW DFT in our DFT code, at 0 K, in a neutral periodic cell of 32 formula units, Zr16Hf15SrO63, with a smooth cutoff centred at 570 eV (510 in HSE06). Structures were searched with the learned potential PET-MAD, and relaxed on the forces of r²SCAN+rVV10. The cations are in one fixed quasi-random arrangement. Vacancies and guest anions are on the lowest sites that a search of each stress-free phase found. The search for the tetragonal phase leans against forms in which Hf and Zr lose their eighth bond, so such a form can lie lower. The film is a bulk cell with no surfaces, whose plane is held at this strain from the same composition's stress-free polar phase (positive is tensile). It can stretch and shear out of that plane. The other phases are clamped to that plane, each in the lowest of the orientations that fit it best. One that wasn't found may last in an orientation that fits less well. Values in r²SCAN, PBEsol and LDA are each relaxed again in that functional, on its own lattice. Gaps are between the last filled and the first empty level on four k-points that include Γ, after a search for lower electronic states, and HSE06's are on the r²SCAN+rVV10 structures. Optical permittivities and Born charges are by perturbation theory, on k-points that our DFT code refines. The ions' harmonic response, the stiffness and the Berry phases are by finite differences on the k-point (¼, ¼, ¼).", "definitions": "Permittivities are relative and at fixed strain, stiffnesses are at fixed field, and piezoelectric constants are the proper ones. All are those of one domain, with no part from moving walls, hopping defects or a change of phase. Axes 1, 2 and 3 are x, y and z, which lie along or near each cell's a, b and c. In the polar phase a is the long axis, and c points along the polarisation as counted from the fluorite structure. The tetragonal phase has a cell like the fluorite's, and its fourfold axis is that of its largest shift, which is usually a. d33f is along the normal of the film, with the plane across it clamped. A mean is a third of the trace. Stiffnesses are the slopes of the stress in the strained state, and C13 is that of σ3. The effective polar frequency is that at which one vibration with all the Born charges' strength would give the ions' part of the permittivity. The shifts are means along axis 3, for a field or a strain along it, and linearity is tested only there. Coordinations are Hoppe's effective ones.", "known_errors": ["Mean errors of r²SCAN+rVV10 against measurements at room temperature, with marks that were set beforehand: monoclinic and polar fluorites' static permittivity, 17% on 4 values (mark 25%); bulk yttria-stabilised zirconia's static permittivity, 21% on 4 values (mark 20%) and 44% on 1 change with doping, which misses; doped tetragonal and cubic films' static permittivity, 41% on 6 values (mark 25%), which misses; yttria-stabilised zirconia's optical permittivity, 9% on 1 value (mark 10%).", "For HfO2 and its alloys alone, the sizes were off by these amounts: static permittivity −31 to +145% (8 values).", "For ZrO2 and its alloys alone, the sizes were off by these amounts: static permittivity −11 to +27% (6 values); optical permittivity +9% (1 value).", "Laboratories differ by up to about half on these permittivities. Stiffnesses, piezoelectric constants, strained films and uncompensated vacancies weren't checked against measurements.", "Against denser k-meshes, in one or two doped cells, the semilocal permittivities, stiffnesses and e33 moved by 0.2% at most, and the shears' e by under 2%, but the one k-point splits tetragonal HfO2's two equal principal values by up to 6%.", "In 16 polar cells VASP, along our DFT code's patterns of shifts, differed on average by 2.9% in the ions' part of ε33, 3.7% in e33 and 0.6% in C33.", "In 3 doped hafnias, the standard deviation between two or three quasi-random arrangements was 0 to 2% in the monoclinic phase's mean static permittivity, 1 to 5% in the polar one's, 18 to 39% in the tetragonal one's and 7 to 43% in e33.", "In 5 doped zirconias, the standard deviation between two or three quasi-random arrangements was 0 to 1% in the monoclinic phase's mean static permittivity, 1 to 10% in the polar one's, 2 to 7% in the tetragonal one's and 3 to 32% in e33."], "doubts": ["Some of these results are doubtful; see the notes after them."], "phases": {"polar orthorhombic (Pca2₁)": {"mean_static_permittivity": {"r²SCAN+rVV10": 24.2, "r²SCAN": 25.2, "PBEsol": 25.6, "LDA": 23.9}, "static_permittivity_normal_to_the_film": {"r²SCAN+rVV10": 25.6, "r²SCAN": 26.6, "PBEsol": 26.5, "LDA": 24.7}, "static_permittivity_11_22_33": {"r²SCAN+rVV10": [21.0, 26.1, 25.6], "r²SCAN": [21.5, 27.4, 26.6], "PBEsol": [22.4, 28.1, 26.5], "LDA": [21.1, 26.0, 24.7]}, "mean_optical_permittivity": {"r²SCAN+rVV10": 4.84, "r²SCAN": 4.81, "PBEsol": 5.26, "LDA": 5.27}, "e33_C_per_m2": {"r²SCAN+rVV10": -1.77, "r²SCAN": -1.66, "PBEsol": -1.67, "LDA": -1.84}, "e31_C_per_m2": {"r²SCAN+rVV10": -2.01, "r²SCAN": -2.41, "PBEsol": -1.93, "LDA": -1.46}, "e32_C_per_m2": {"r²SCAN+rVV10": -1.81, "r²SCAN": -1.86, "PBEsol": -1.73, "LDA": -1.64}, "e15_C_per_m2": {"r²SCAN+rVV10": -0.37, "r²SCAN": -0.46, "PBEsol": -0.38, "LDA": -0.26}, "e24_C_per_m2": {"r²SCAN+rVV10": 0.53, "r²SCAN": 0.5, "PBEsol": 0.57, "LDA": 0.6}, "d33f_pm_per_V": {"r²SCAN+rVV10": -4.97, "r²SCAN": -4.62, "PBEsol": -4.87, "LDA": -5.19}, "C11_C22_C33_GPa": {"r²SCAN+rVV10": [326, 368, 358], "r²SCAN": [293, 366, 360], "PBEsol": [315, 355, 345], "LDA": [359, 374, 355]}, "C23_C13_C12_GPa": {"r²SCAN+rVV10": [114, 96, 116], "r²SCAN": [114, 85, 102], "PBEsol": [113, 97, 115], "LDA": [121, 116, 136]}, "C44_C55_C66_GPa": {"r²SCAN+rVV10": [86, 78, 110], "r²SCAN": [84, 71, 104], "PBEsol": [80, 73, 104], "LDA": [86, 83, 114]}, "gap_eV": {"r²SCAN+rVV10": 4.0, "r²SCAN": 4.05, "PBEsol": 3.55, "LDA": 3.52, "HSE06": 5.11}, "lattice_constants_A": {"r²SCAN+rVV10": [5.314, 5.097, 5.056], "r²SCAN": [5.331, 5.108, 5.073], "PBEsol": [5.305, 5.09, 5.049], "LDA": [5.259, 5.053, 5.004]}, "what_explains_them_in_r²SCAN+rVV10": {"volume_per_cation_site_A3": 34.24, "density_g_per_cm3": 7.931, "by_element": {"Sr": {"coordination": 6.3, "bond_A": 2.451, "bader_charge_e": 1.59, "mean_born_charge_e": 2.64, "shift_against_O_pm_per_MV_per_cm": 0.82, "shift_against_O_pm_per_percent_of_strain": -2.52}, "Hf": {"coordination": 6.6, "bond_A": 2.135, "bader_charge_e": 2.73, "mean_born_charge_e": 5.22, "shift_against_O_pm_per_MV_per_cm": 0.85, "shift_against_O_pm_per_percent_of_strain": -1.19}, "Zr": {"coordination": 6.6, "bond_A": 2.149, "bader_charge_e": 2.69, "mean_born_charge_e": 5.29, "shift_against_O_pm_per_MV_per_cm": 0.91, "shift_against_O_pm_per_percent_of_strain": -1.26}, "O": {"coordination": 3.3, "bond_A": 2.144, "bader_charge_e": -1.36, "mean_born_charge_e": -2.63}}, "mean_stress_in_the_plane_GPa": 4.3, "anions'_mean_polar_shift_A": 0.271, "vacancies'_and_guest_anions'_sites": [{"what": "anion vacancy", "bonded_sites": ["Hf", "Sr", "Zr"], "nearest_dopant_A": 2.0}], "effective_polar_frequency_per_cm": 292, "ions'_part_of_the_permittivity_33": {"linear": 20.8, "between fields of ±1 MV/cm": 20.8}, "with_the_ions_clamped": {"e33_C_per_m2": 0.57, "C33_GPa": 417}, "ions'_part_of_e33_C_per_m2": {"linear": -2.34, "between strains of ±0.5%": -2.35}}}, "tetragonal (P4₂/nmc)": {"orientation": "It has its fourfold axis in the film's plane.", "mean_static_permittivity": {"r²SCAN+rVV10": 36.9, "LDA": 32.4}, "static_permittivity_normal_to_the_film": {"r²SCAN+rVV10": 51.1, "LDA": 42.1}, "static_permittivity's_principal_values": {"r²SCAN+rVV10": [18.8, 33.8, 58.0], "LDA": [19.8, 34.8, 42.5]}, "mean_optical_permittivity": {"r²SCAN+rVV10": 4.77, "LDA": 5.21}, "gap_eV": {"r²SCAN+rVV10": 4.36, "LDA": 3.91, "HSE06": 5.49}, "lattice_constants_A": {"r²SCAN+rVV10": [5.314, 5.097, 5.089], "LDA": [5.259, 5.053, 5.03]}, "share_of_Hf_and_Zr_with_eight_bonds_of_those_that_vacancies_allow": {"r²SCAN+rVV10": 0.26, "LDA": 0.33}, "no_value": {"r²SCAN": "It relaxed to a structure nearer to the monoclinic phase. It ended 0.12 Å rms from the pure monoclinic phase, with 0 atoms over 0.7 Å from its sites, and 16% of the way to the tetragonal phase.", "PBEsol": "It distorted past our own limits for counting it as that phase. It ended 0.32 Å rms from the pure tetragonal phase, with 1 atom over 0.7 Å from its sites, and 39% of the way to the monoclinic phase."}, "what_explains_them_in_r²SCAN+rVV10": {"angles_deg": [90.5, 86.7, 90.0], "volume_per_cation_site_A3": 34.4, "density_g_per_cm3": 7.893, "by_element": {"Sr": {"coordination": 6.8, "bond_A": 2.469, "bader_charge_e": 1.6, "mean_born_charge_e": 2.64, "shift_against_O_pm_per_MV_per_cm": 1.8}, "Hf": {"coordination": 6.2, "bond_A": 2.116, "bader_charge_e": 2.72, "mean_born_charge_e": 5.17, "shift_against_O_pm_per_MV_per_cm": 2.16}, "Zr": {"coordination": 6.4, "bond_A": 2.14, "bader_charge_e": 2.69, "mean_born_charge_e": 5.29, "shift_against_O_pm_per_MV_per_cm": 1.71}, "O": {"coordination": 3.2, "bond_A": 2.133, "bader_charge_e": -1.36, "mean_born_charge_e": -2.62}}, "mean_stress_in_the_plane_GPa": 2.1, "anions'_mean_tetragonal_shift_along_a_b_c_A": [0.33, 0.01, 0.01], "vacancies'_and_guest_anions'_sites": [{"what": "anion vacancy", "bonded_sites": ["Hf", "Hf", "Sr", "Zr"], "nearest_dopant_A": 2.1}], "effective_polar_frequency_per_cm": 225, "ions'_part_of_the_permittivity_33": {"linear": 46.3, "between fields of ±1 MV/cm": 44.2}}}, "monoclinic (P2₁/c)": {"orientation": "It has its long axis (when stress-free) along the film's normal and its twofold axis in the film's plane.", "mean_static_permittivity": {"r²SCAN+rVV10": 19.3, "r²SCAN": 19.9, "PBEsol": 20.3, "LDA": 19.1}, "static_permittivity_normal_to_the_film": {"r²SCAN+rVV10": 16.1, "r²SCAN": 16.7, "PBEsol": 16.9, "LDA": 15.8}, "static_permittivity's_principal_values": {"r²SCAN+rVV10": [15.8, 20.9, 21.2], "r²SCAN": [16.4, 21.4, 21.9], "PBEsol": [16.6, 22.0, 22.3], "LDA": [15.5, 20.5, 21.1]}, "mean_optical_permittivity": {"r²SCAN+rVV10": 4.71, "r²SCAN": 4.68, "PBEsol": 5.1, "LDA": 5.11}, "gap_eV": {"r²SCAN+rVV10": 4.27, "r²SCAN": 4.3, "PBEsol": 3.76, "LDA": 3.72, "HSE06": 5.36}, "lattice_constants_A": {"r²SCAN+rVV10": [5.314, 5.097, 5.239], "r²SCAN": [5.331, 5.108, 5.271], "PBEsol": [5.305, 5.09, 5.252], "LDA": [5.259, 5.053, 5.197]}, "what_explains_them_in_r²SCAN+rVV10": {"angles_deg": [98.9, 90.0, 90.0], "volume_per_cation_site_A3": 35.05, "density_g_per_cm3": 7.747, "by_element": {"Sr": {"coordination": 5.7, "bond_A": 2.405, "bader_charge_e": 1.59, "mean_born_charge_e": 2.66, "shift_against_O_pm_per_MV_per_cm": 0.58}, "Hf": {"coordination": 6.7, "bond_A": 2.131, "bader_charge_e": 2.72, "mean_born_charge_e": 5.15, "shift_against_O_pm_per_MV_per_cm": 0.46}, "Zr": {"coordination": 6.6, "bond_A": 2.146, "bader_charge_e": 2.68, "mean_born_charge_e": 5.22, "shift_against_O_pm_per_MV_per_cm": 0.48}, "O": {"coordination": 3.4, "bond_A": 2.141, "bader_charge_e": -1.35, "mean_born_charge_e": -2.59}}, "mean_stress_in_the_plane_GPa": 3.1, "vacancies'_and_guest_anions'_sites": [{"what": "anion vacancy", "bonded_sites": ["Hf", "Sr", "Zr"], "nearest_dopant_A": 2.1}], "effective_polar_frequency_per_cm": 332, "ions'_part_of_the_permittivity_33": {"linear": 11.7, "between fields of ±1 MV/cm": 11.7}}}}, "changes": {"from": "Hf0.5Zr0.5O2 with Sr on 3.12% of the cation sites and compensating vacancies on 1.56% of the O sites, as a (001) film at 0% biaxial strain", "the polar phase's static permittivity normal to the film": {"r²SCAN+rVV10": 0.8, "r²SCAN": 1.1, "PBEsol": 0.9, "LDA": 0.5, "methods_agree_on_the_sign": "yes"}, "the polar phase's e33, in C/m²": {"r²SCAN+rVV10": -0.28, "r²SCAN": -0.34, "PBEsol": -0.28, "LDA": -0.24, "methods_agree_on_the_sign": "yes"}, "the polar phase's d33 with its plane clamped, in pm/V": {"r²SCAN+rVV10": -0.95, "r²SCAN": -1.08, "PBEsol": -1.0, "LDA": -0.86, "methods_agree_on_the_sign": "yes"}, "the tetragonal phase's static permittivity normal to the film, with its fourfold axis in the film's plane": {"r²SCAN+rVV10": 6.1, "LDA": 2.3, "methods_agree_on_the_sign": "yes", "note": "In at least one method the other case's tetragonal cell is far from its pure phase."}, "the monoclinic phase's static permittivity normal to the film, with its long axis (when stress-free) along the film's normal and its twofold axis in the film's plane": {"r²SCAN+rVV10": 0.3, "r²SCAN": 0.5, "PBEsol": 0.5, "LDA": 0.3, "methods_agree_on_the_sign": "yes"}}, "r²SCAN+rVV10_structure_of_the_polar_phase": {"cell_A": [[10.629, 0.0, 0.0], [0.0, 10.193, 0.0], [-0.015, 0.01, 10.112]], "fractional_positions": {"Sr": "0.9994 0.0095 0.0027", "Hf": "0.9821 0.9898 0.5003; 0.0146 0.7568 0.2491; 0.9813 0.4966 0.5029; 0.0144 0.2600 0.7433; 0.7334 0.7588 0.5004; 0.7290 0.2554 0.4990; 0.5177 0.7565 0.7502; 0.5154 0.7574 0.2501; 0.4883 0.4946 0.9986; 0.4831 0.4923 0.4977; 0.5161 0.2577 0.7480; 0.2636 0.9870 0.2538; 0.2359 0.7546 0.9996; 0.2312 0.7578 0.5005; 0.2519 0.2623 0.9883", "Zr": "0.0134 0.7589 0.7532; 0.9846 0.4860 0.9976; 0.0090 0.2665 0.2698; 0.7671 0.9910 0.7489; 0.7647 0.9892 0.2500; 0.7388 0.7601 0.0020; 0.7638 0.4906 0.7508; 0.7636 0.4937 0.2485; 0.7303 0.2557 0.9996; 0.4843 0.9884 0.9999; 0.4823 0.9885 0.5017; 0.5130 0.2565 0.2504; 0.2629 0.9859 0.7546; 0.2655 0.4946 0.7454; 0.2639 0.4924 0.2467; 0.2356 0.2548 0.4980", "O": "0.8626 0.8526 0.8702; 0.8840 0.8551 0.6230; 0.8650 0.8563 0.3784; 0.8768 0.8414 0.1321; 0.9334 0.5865 0.8211; 0.8167 0.5922 0.5710; 0.9319 0.5893 0.3231; 0.8155 0.5832 0.0670; 0.8647 0.3516 0.8745; 0.8839 0.3578 0.6235; 0.8615 0.3568 0.3783; 0.8902 0.3508 0.1268; 0.9243 0.0971 0.7927; 0.8120 0.0863 0.5559; 0.9372 0.0870 0.3112; 0.8039 0.0964 0.0782; 0.6132 0.8921 0.8760; 0.6332 0.8898 0.6249; 0.6123 0.8898 0.3759; 0.6324 0.8925 0.1260; 0.6815 0.6571 0.8201; 0.5667 0.6566 0.5705; 0.6821 0.6583 0.3218; 0.5677 0.6574 0.0742; 0.6127 0.3933 0.8733; 0.6341 0.3905 0.6243; 0.6120 0.3923 0.3754; 0.6352 0.3913 0.1247; 0.6756 0.1566 0.8208; 0.5643 0.1565 0.5722; 0.6791 0.1583 0.3219; 0.5554 0.1593 0.0701; 0.3685 0.8528 0.8768; 0.3826 0.8543 0.6275; 0.3633 0.8528 0.3767; 0.3872 0.8574 0.1266; 0.4337 0.5921 0.8216; 0.3179 0.5916 0.5687; 0.4314 0.5890 0.3182; 0.3174 0.5857 0.0685; 0.3697 0.3589 0.8678; 0.3872 0.3556 0.6198; 0.3613 0.3570 0.3700; 0.3887 0.3579 0.1190; 0.4228 0.0968 0.8268; 0.3139 0.0895 0.5744; 0.4283 0.0893 0.3226; 0.2945 0.0887 0.0735; 0.1270 0.8785 0.8706; 0.1313 0.8946 0.6233; 0.1127 0.8910 0.3769; 0.1451 0.8737 0.1347; 0.1810 0.6503 0.8251; 0.0685 0.6571 0.5743; 0.1828 0.6552 0.3262; 0.0719 0.6428 0.0797; 0.1191 0.3885 0.8755; 0.1359 0.3907 0.6238; 0.1129 0.3985 0.3771; 0.1345 0.3529 0.1236; 0.1684 0.1493 0.8373; 0.0640 0.1620 0.5636; 0.1775 0.1554 0.3190"}}, "notes_on_the_results": {"doubts": ["In every method the tetragonal cell has distorted with the cell's own period, and only 26 to 33% of the Hf and Zr that could have eight bonds keep them. That can halve its permittivity."]}, "run_times": ["one phase's search with PET-MAD, and its r²SCAN+rVV10 relaxations in our DFT code, 3 runs (95 atoms): 459 to 1,059 s each on 4 vCPUs (AMD EPYC).", "one phase's search with PET-MAD, and its r²SCAN+rVV10 relaxations in our DFT code, 3 runs (95 atoms): 551 to 1,806 s each on 8 vCPUs (AMD EPYC).", "one phase's r²SCAN+rVV10 relaxations in our DFT code as a clamped film, with starts and steps from PET-MAD, 3 runs (95 atoms): 142 to 388 s each on 8 vCPUs (AMD EPYC, Intel Xeon).", "r²SCAN+rVV10 relaxations and responses to fields and strains, for 3 phases, in our DFT code (95 atoms): 2,590 s on 16 vCPUs (AMD EPYC).", "the phases relaxed again in r²SCAN, in our DFT code, with steps from PET-MAD (95 atoms): 334 s on 8 vCPUs (AMD EPYC).", "r²SCAN relaxations and responses to fields and strains, for 2 phases, in our DFT code (95 atoms): 3,120 s on 16 vCPUs (Intel Xeon).", "the phases relaxed again in PBEsol, in our DFT code, with steps from PET-MAD (95 atoms): 204 s on 8 vCPUs (Intel Xeon).", "PBEsol relaxations and responses to fields and strains, for 2 phases, in our DFT code (95 atoms): 1,289 s on 16 vCPUs (Intel Xeon).", "the phases relaxed again in LDA, in our DFT code, with steps from PET-MAD (95 atoms): 270 s on 8 vCPUs (Intel Xeon).", "LDA relaxations and responses to fields and strains, for 3 phases, in our DFT code (95 atoms): 880 s on 16 vCPUs (AMD EPYC).", "HSE06 single points in our DFT code, with a search for lower electronic states (95 atoms): 1,482 s on 16 vCPUs (Intel Xeon)."]}